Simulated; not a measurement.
{"formula": "ZnS", "space_group": "P6_3mc", "property": "core-level shift in X-ray photoemission", "of": {"line": "Zn 2p", "reference": "zinc, in space group 194"}, "method": {"name": "r²SCAN without spin–orbit coupling, with a core electron taken out of one atom in a supercell of 72 atoms, and the valence electrons relaxed (ΔSCF). Our own script subtracts the reference crystal's result", "program": "VASP 6.6.1, with our DFT code and pydefect 0.10.1 for a charged supercell's images", "known_error": "In our tests on 31 lines of mostly covalent crystals with a gap and no oxygen or halogen, it missed the measured shifts by 0.3 eV on average, usually too high, and by about 0.9 in diamond, AlN and ZnS, while in ionic oxides most shifts were about 1 eV too high."}, "notes": ["The hole leaves the supercell charged. The screening part includes a correction of +0.34 eV for its periodic images, with the electrons' permittivity of 5.4 that our DFT code gives in r²SCAN.", "Counted from the valence band's top, as the known error's measurements of such crystals are too, a shift tells as much of that top as of the atom's charge. Counted from the Fermi level, as most spectra are, the line would lie higher by up to that top's real distance from the conduction band. The top is r²SCAN's, whose error differs between kinds of state, so a small shift between two crystals with unlike tops may be the functional's.", "The sites of Zn are numbered as the structure lists them, and a value without a site is the mean over its atoms.", "A positive shift is a higher binding energy than the reference's. The initial-state part is from the level's depth in the ground state, and the screening part is positive where the hole is screened less well than in the reference. Satellites, vibrations and surfaces are left out.", "The level's depth is from the crystal's own cell, and the screening part from two runs of the supercell with the same settings, with the hole and without. There the hole's atom is a species of its own, and the others may have softer PAW files.", "The reference was calculated at its measured structure.", "The remaining notes are on the crystal's structure and ground state.", "The gap in r²SCAN is typically 20 to 30% too narrow, by our tests."], "values": {"binding_energy_from_the_valence_band_top_eV": 1020.97, "binding_energy_shift_eV": -0.83, "initial_state_part_eV": -2.08, "screening_part_eV": 1.26, "binding_energy_from_the_valence_band_top_by_site_eV": {"Zn1": 1020.97, "Zn2": 1020.98}, "binding_energy_shift_by_site_eV": {"Zn1": -0.83, "Zn2": -0.82}, "initial_state_part_by_site_eV": {"Zn1": -2.09, "Zn2": -2.08}, "screening_part_by_site_eV": {"Zn1": 1.26, "Zn2": 1.26}, "counted_from": "the valence band's top", "reference_counted_from": "the Fermi level"}, "structure": {"cell": {"a": 3.809, "c": 12.466}, "sites": [["Zn", "2a", 0, 0, 0], ["Zn", "2b", "1/3", "2/3", 0.2499], ["S", "2a", 0, 0, 0.1871], ["S", "2b", "1/3", "2/3", 0.4375]], "relaxed_in": "r²SCAN", "starting_structure": "a measured one from the Crystallography Open Database"}, "ground_state": {"method": "r²SCAN", "program": "our DFT code", "energy_above_hull_meV_per_atom": 0, "magnetic_order": "none"}, "run_times": {"this_property": ["Our DFT code, r²SCAN DFPT permittivity and Born charges with their ground state (8 atoms, 192 k-points, further k-points of its own for the field's response): 15 s on 16 vCPUs (AMD EPYC).", "pydefect, image-charge correction: 2 s on 4 vCPUs (AMD EPYC).", "Its runs, timed or not, include those on its reference."]}}